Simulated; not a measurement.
{"material": "4 layers of InSe, stacked as AbbA BccB CbbC BaaB", "series": ["4 layers of InSe: the stacking changes"], "method": "Plane-wave PAW DFT in VASP, with static nuclei and a dipole correction, for a free-standing stack. It's relaxed in r²SCAN+rVV10 at 380 eV and 9×9 k-points, and again in each of rev-vdW-DF2, optB86b-vdW and LDA, on that method's own lattice. The lattice is the lone layer's. HSE06-D3(BJ) gives single points on the r²SCAN+rVV10 structures, at 350 eV and 6×6 k-points. Levels are generalised Kohn–Sham ones, on the mesh and the lines of symmetry, or for HSE06 on its mesh and at the main method's edges and valleys. Spin–orbit coupling is left out unless it's named, and starts with spin were tried in r²SCAN+rVV10. Each layer's type of structure is assumed, and it may never have been made in that form. The stacking is chosen, and keeps its threefold symmetry. It needn't be the lowest. The FFT grids are set by hand, so that compared runs share them, and VASP warns wherever one is under its accurate size.", "definitions": "A stacking's letters are its planes' sites from the bottom, with capitals for the anions and a space between layers. Two layers are parallel if the sites run the same way from the first plane of each to its second. The binding energy is against the layers alone on the same lattice, per area of one interface, and a spacing is between the facing planes of atoms. The potential's step is the electrostatic potential in the vacuum above less that below, and so is positive where the dipole points up. An electron's vacuum level is that much higher below than above. The polarisation is the dipole per area, which is ε₀ times the step. The moved electrons are those that cross the middle of a gap as the layers are put together.", "known_errors": ["Against measurements, r²SCAN+rVV10's mean absolute error, as a share of their mean, is 16% for the steps of BN's and four dichalcogenides' parallel stacks of 2 to 6 layers (chiefly Wang et al., arXiv:2108.07659, and Cao et al., arXiv:2407.20303; 14 values, mostly too low; 18% in changes between like cases, with 13 of 16 the right way; mark met); 0.3% for hexagonal layers' lattice constants, against their bulk crystals' (11 values, mostly too high; 2.2% in changes between like cases, with 53 of 53 the right way; mark met); 1.6% for the distances between layers' middles, against their bulk crystals' (13 values, mostly too high; 3.4% in changes between like cases, with 67 of 67 the right way; mark met). The marks are our own, and were set beforehand.", "r²SCAN+rVV10's steps are 10% off measured ones in bilayers and 20% in thicker stacks, for BN and dichalcogenides. It puts MoS₂'s above those of WS₂, MoSe₂ and WSe₂, where the one study of all four puts it lowest.", "The LDA has no long-range dispersion. Its binding energies in an early sample of bilayers differ from r²SCAN+rVV10's by 34% (144 cases, mostly below, and 50% at worst).", "Band edges and gaps weren't checked against measurements. These methods' gaps, HSE06's included, are usually under a free layer's quasiparticle gap."], "doubts": ["Some of these results are doubtful; see the notes after them."], "layers": [{"layer": "InSe", "structure": "of GaSe's type", "r²SCAN+rVV10": {"own_lattice_constant_A": 4.005, "strain_percent": 0.0, "size_of_its_own_step_V": 0.0}}], "each_layer_against_the_one_below": ["parallel", "antiparallel", "parallel"], "lattice_constant_A": {"r²SCAN+rVV10": 4.005, "rev-vdW-DF2": 4.035, "optB86b-vdW": 4.022, "LDA": 3.951}, "binding_energy_meV_per_A2": {"r²SCAN+rVV10": 14.86, "LDA": 10.07}, "spacings_from_the_bottom_A": {"r²SCAN+rVV10": [3.12, 3.161, 3.12], "rev-vdW-DF2": [3.003, 3.073, 3.005], "optB86b-vdW": [3.009, 3.073, 3.011], "LDA": [2.876, 2.953, 2.877]}, "potential's_step_mV": {"r²SCAN+rVV10": -1.6, "rev-vdW-DF2": -14.0, "optB86b-vdW": -14.8, "LDA": -23.0}, "methods_agree_on_its_sign": "too small to tell in some", "polarisation_pC_per_m": {"r²SCAN+rVV10": -0.014, "rev-vdW-DF2": -0.124, "optB86b-vdW": -0.131, "LDA": -0.204}, "rise_of_the_mean_potential_at_the_atoms_from_each_layer_to_the_next_mV": {"r²SCAN+rVV10": [11.7, 1.2, -15.0], "rev-vdW-DF2": [9.7, 3.3, -27.7], "rev-vdW-DF2 with spin–orbit coupling": [9.7, 3.4, -27.8], "optB86b-vdW": [8.5, 2.7, -26.6], "LDA": [3.0, 4.6, -32.4]}, "electrons_moved_up_across_each_gap_1e12_per_cm2": {"r²SCAN+rVV10": [0.22, -0.04, 0.42]}, "gap_eV": {"r²SCAN+rVV10": 1.185, "rev-vdW-DF2": 0.61, "rev-vdW-DF2 with spin–orbit coupling": 0.592, "optB86b-vdW": 0.687, "LDA": 0.698, "HSE06": 1.518}, "valence_and_conduction_edges_against_the_vacuum_above_eV": {"r²SCAN+rVV10": [-5.732, -4.547], "rev-vdW-DF2": [-5.648, -5.038], "rev-vdW-DF2 with spin–orbit coupling": [-5.622, -5.029], "optB86b-vdW": [-5.624, -4.937], "LDA": [-5.576, -4.878], "HSE06": [-5.939, -4.42]}, "their_places": {"r²SCAN+rVV10": ["0.11 of the way from Γ to K, with 16%, 34%, 35% and 15% on the layers from the bottom", "Γ, with 19%, 30%, 30% and 20% on the layers from the bottom"], "rev-vdW-DF2 with spin–orbit coupling": ["0.15 of the way from Γ to K, with 16%, 33%, 34% and 17% on the layers from the bottom", "Γ, with 22%, 27%, 26% and 24% on the layers from the bottom"], "HSE06": ["0.11 of the way from Γ to K, with 15%, 35%, 35% and 15% on the layers from the bottom", "Γ, with 19%, 31%, 30% and 20% on the layers from the bottom"]}, "r²SCAN+rVV10_structure": {"cell_A": [[3.4685, -2.0026, 0.0], [3.4685, 2.0026, 0.0], [0.0, 0.0, 45.0]], "fractional_positions": {"Se": "0.0000 0.0000 0.1579; 0.0000 0.0000 0.2768; 0.3333 0.3333 0.3461; 0.3333 0.3333 0.4649; 0.6667 0.6667 0.5351; 0.6667 0.6667 0.6539; 0.3333 0.3333 0.7233; 0.3333 0.3333 0.8421", "In": "0.3333 0.3333 0.1864; 0.3333 0.3333 0.2483; 0.6667 0.6667 0.3745; 0.6667 0.6667 0.4364; 0.3333 0.3333 0.5635; 0.3333 0.3333 0.6255; 0.0000 0.0000 0.7517; 0.0000 0.0000 0.8136"}}, "notes_on_the_results": {"doubts": ["At HSE06's coarser settings r²SCAN+rVV10's step is -0.2 mV, in place of -1.6, so HSE06's isn't given."]}, "run_times": ["r²SCAN+rVV10 relaxation in VASP, 3 runs (4 atoms): 139 to 314 s each on 8 vCPUs (AMD EPYC, Intel Xeon).", "r²SCAN+rVV10 relaxation in VASP (16 atoms): 1,869 s on 16 vCPUs (AMD EPYC).", "r²SCAN+rVV10 single point and bands in VASP (16 atoms): 398 s on 32 vCPUs (AMD EPYC).", "rev-vdW-DF2 relaxation in VASP, 2 runs (4 atoms): 170 to 203 s each on 8 vCPUs (AMD EPYC).", "rev-vdW-DF2 relaxation in VASP (16 atoms): 430 s on 16 vCPUs (AMD EPYC).", "rev-vdW-DF2 single point and bands in VASP (16 atoms): 279 s on 16 vCPUs (AMD EPYC).", "rev-vdW-DF2 single point and bands with spin–orbit coupling in VASP (16 atoms): 2,101 s on 32 vCPUs (AMD EPYC).", "optB86b-vdW relaxation in VASP, 2 runs (4 atoms): 135 to 178 s each on 8 vCPUs (AMD EPYC).", "optB86b-vdW relaxation in VASP (16 atoms): 465 s on 16 vCPUs (Intel Xeon).", "optB86b-vdW single point and bands in VASP (16 atoms): 251 s on 16 vCPUs (AMD EPYC).", "LDA relaxation in VASP, 2 runs (4 atoms): 49 to 68 s each on 8 vCPUs (AMD EPYC).", "LDA relaxation in VASP (16 atoms): 332 s on 16 vCPUs (AMD EPYC).", "LDA single point and bands in VASP (16 atoms): 290 s on 16 vCPUs (AMD EPYC).", "r²SCAN+rVV10 single points with spin in VASP (16 atoms): 1,527 s on 16 vCPUs (AMD EPYC).", "r²SCAN+rVV10 single points of the layers, together and alone, in VASP (16 atoms): 590 s on 16 vCPUs (AMD EPYC).", "HSE06-D3(BJ) single point in VASP (16 atoms): 1,737 s on 32 vCPUs (AMD EPYC)."]}